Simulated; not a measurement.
{"formula": "Y5Rh2In4", "space_group": "Pbam", "property": "surface energy and work function", "of": {"face": "(0 1 0)", "terminations": ["In, with Y at 0.34 Å beneath it as cut", "Y, with In at 1.26 Å beneath it as cut"]}, "method": {"name": "r²SCAN on a slab", "program": "dft", "known_error": "In our r²SCAN tests, work functions were 0.2 eV too low on average and up to 0.7 (37 faces of 16 crystals), and five elements' mean surface energies within 21% of measurement; compounds' are untested."}, "notes": ["The surface stress is rough: in our test on one face of a metal, it went from 0.8 to 1.9 N/m with the mesh and the thickness.", "The cut breaks 27.5 Y–In (3.22 to 3.46 Å) and 6.9 Y–Y (3.47 to 3.69 Å) bonds per nm², for the two new faces together.", "The slab's two sides differ, so its energy and stress are their means, and any pair of numbers is in the order of the terminations.", "The slab is bare and stoichiometric. A learned potential (PET-OMat) chose its cut and starting positions, from which r²SCAN relaxed it, with its middle held. A reconstruction may have been missed, and no other thickness was tried."], "structure": {"cell": {"a": 8.023, "b": 18.176, "c": 3.626}, "sites": [["Y", "2a", 0, 0, 0], ["Y", "4g", 0.1157, 0.4124, 0], ["Y", "4g", 0.245, 0.2211, 0], ["Rh", "4h", 0.0196, 0.3052, 0.5], ["In", "4h", 0.0713, 0.8494, 0.5], ["In", "4h", 0.2082, 0.5691, 0.5]], "relaxed_in": "r²SCAN", "starting_structure": "a calculated one from the Materials Cloud three-dimensional crystals database, as copied in the data set Massive Atomic Diversity", "slab": {"atoms": 22, "thickness_A": 18.2, "surface_cell": {"a": 3.63, "b": 8.02, "gamma": 90.0}}}, "values": {"mean_surface_energy_J_per_m2": 1.19, "work_function_eV": [3.62, 3.16], "mean_tensile_surface_stress_averaged_over_directions_N_per_m": 0.8, "outer_atoms_move_out_from_slab_middle_A": [{"In": -0.02}, {"Y": -0.19}]}, "ground_state": {"method": "r²SCAN", "program": "dft", "energy_above_hull_meV_per_atom": 0, "magnetic_order": "none"}, "notes_on_the_results": {"notes": ["Another cut of this face gives 1.18 J/m²."]}, "run_times": {"this_property": ["The learned potential PET-OMat, first guess at the structure, which DFT may not use (22 atoms): 7 s on 4 vCPUs (AMD EPYC).", "The learned potential PET-OMat, screening and relaxations of candidate slabs, 3 runs (at most 112 atoms): from 73 s (1 face) to 2.7 min (14 faces) on 16 vCPUs, summing to 6.1 min.", "r²SCAN relaxation in a fixed cell, 7 runs (cell with vacuum): from 51 s (22 atoms, 50 k-points, 5 steps) to 2.8 min (88 atoms, 10 k-points, 5 steps) on 16 vCPUs, summing to 12 min.", "r²SCAN single point, 12 runs: from 32 s (22 atoms, 405 k-points) to 2.8 min (88 atoms, 24 k-points, cell with vacuum) on 16 vCPUs, summing to 14 min.", "Together these used 8.8 vCPU-hours.", "These runs were for 7 cuts of its faces together."]}}